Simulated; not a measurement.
{"material": "amorphous SiO₂/largely crystalline HfO₂ with an oxide layer of 75% Y and 25% Sr", "family": "dipole layers between amorphous silica and largely crystalline hafnia", "design": {"dopant": "Sr", "codopant": "Y", "share": 75}, "added_cations_1e14_per_cm2": {"Sr": 1.81, "Y": 5.44}, "method": "Learned potentials made this structure. NEP89 quenched the two films, and PET-MAD relaxed them, and then, with every mass set to 25 u, melted the middle of the stack at 5000 K, held it at 3200 K for 4.5 ps, cooled it to 1400 K in 9 ps and then to 100 K, and relaxed it. r²SCAN at 500 eV (PAW, Γ point, dipole correction) then relaxed it for up to 12 steps, towards 0.12 eV/Å. Atoms tagged 0 stayed where the potentials put them, and those tagged 2 moved as one body. The undoped stacks' and crystalline oxides' values were calculated beforehand in the DFT code, with the same PAW files. A threshold shift is the vacuum step of a blank, which is the same stack with a layer of HfO₂, less this stack's.", "check_against_measurements": "This method missed its check: for six elements, differences between mean shifts were 0.32 V off, where 0.25 was allowed and predicting no change gives 0.44. That supports a large change's direction, and not its size. The other quantities are unchecked. Measured with Sr alone, in other stacks: the most negative of five caps of unknown dose (Kirsch et al., Applied Physics Letters, 2008), whose shifts were 0.25 to 0.6 V in size (Sivasubramani et al., VLSI Symposium 2007). Measured with Y alone, in other stacks: −0.14 V for 0.1 nm of its oxide, and −0.22 V for 0.7 nm (Zheng et al., IEEE Transactions on Electron Devices, 2022).", "limits": "There is no silicon channel, gate metal or fixed charge, and the layer was put at the interface by hand. The potentials have no explicit long-range electrostatics. PET-MAD's energies favour large dipoles more than r²SCAN's do, so it probably exaggerates differences between layers. The slab's free faces can set its gap. The melt's height is fixed by an assumed volume for each oxide, which the added thickness mostly repeats.", "note": "This is one small glass. Its step scatters from glass to glass by 0.6 to 1.2 V, depending on the layer, so only the mean of many is a prediction. A state's shares are as the DFT code divides it among the atoms, and another division would give other shares.", "zero_of_the_shifts": "The blank only adds HfO₂ to HfO₂, which should shift nothing, yet its vacuum step lies 0.26 ± 0.05 V from that of the stack with no layer, for an unknown cause. So the zero of these shifts is unsure by about that much, and those from the blank were mostly more negative than the measured ones.", "threshold_shift_of_all_cells_V": {"mean": -0.587, "standard_error": 0.08, "cells": 128, "mean_from_the_stack_with_no_layer": -0.322}, "r2SCAN": {"vacuum_step_hafnia_less_silica_eV": -0.165, "slab_gap_eV": 4.081, "highest_filled_state_shares": {"O": 0.95, "Si": 0.0, "Hf": 0.04, "Y": 0.01, "Sr": 0.0}, "lowest_empty_state_shares": {"O": 0.62, "Si": 0.11, "Hf": 0.11, "Y": 0.1, "Sr": 0.05}, "threshold_shift_V": -1.125, "largest_force_left_eV_per_angstrom": 0.511, "dopants": {"Sr": {"effective_coordination_number": 4.47, "oxygen_bond_angstrom": 2.542, "share_of_its_oxygens_on_Si": 0.91, "share_of_its_oxygens_on_Hf": 0.18}, "Y": {"effective_coordination_number": 5.1, "oxygen_bond_angstrom": 2.262, "share_of_its_oxygens_on_Si": 0.44, "share_of_its_oxygens_on_Hf": 0.52}}, "Si_O_Si_bridges": 42, "oxygens_on_one_Si": 12, "O_O_bonds": 0}, "structure_from_the_learned_potentials": {"cell_angstrom": [10.5, 10.5, 29.0], "elements": "O Si O Si O O O Si Si Si Si O O O O O O O Si O O O O O O O O Si Si O O O Si Si Si Si O O O O O Si O Si Si O O Si O O O Si Si Si O O Si O O O O O O O O O O Si Si O O Si O O O Hf Hf O O O O Hf Hf O O Hf O O O Hf Hf O Hf O O O O O O Hf Hf Hf O Hf Hf O O O O O O O O O Hf Hf Hf O O O O Hf Hf O O O Hf O O Hf O Hf Hf O Hf O O O O Hf O O O O Y O Sr Y O Y O O O Y Sr O O O Y O Y O O", "tags": "0001110010001000011100110010001011000011000011100001111111001111101111101221112211222212211111211122221112111111111222212222221111212121221222221111111111111111111", "positions_angstrom": [[5.39, 8.342, 5.744], [2.246, 3.444, 5.827], [2.34, 6.485, 7.811], [3.806, 7.38, 10.791], [8.909, 5.106, 10.584], [4.418, 2.538, 13.865], [1.194, 2.421, 5.11], [0.856, 8.887, 6.326], [7.637, 4.322, 9.949], [4.861, 2.137, 6.442], [2.404, 6.354, 6.182], [0.125, 1.775, 7.435], [9.823, 9.334, 10.379], [1.341, 10.381, 5.888], [5.27, 7.155, 8.059], [6.27, 3.005, 6.454], [5.158, 4.375, 8.302], [1.961, 1.958, 9.432], [2.783, 0.571, 11.798], [2.206, 0.704, 16.292], [3.773, 2.955, 5.535], [7.704, 4.504, 8.338], [10.304, 8.248, 12.732], [8.582, 5.963, 18.217], [3.962, 6.274, 5.814], [1.108, 8.76, 7.923], [3.598, 7.287, 12.379], [6.443, 4.4, 7.307], [5.823, 9.786, 6.357], [7.312, 9.922, 5.768], [7.797, 0.36, 10.468], [1.628, 7.661, 5.587], [4.877, 4.66, 9.848], [5.079, 1.13, 13.413], [0.986, 2.712, 8.415], [5.941, 8.342, 8.915], [6.418, 5.698, 6.314], [5.719, 9.681, 7.986], [2.627, 8.023, 9.914], [10.038, 0.411, 12.626], [4.353, 1.982, 7.993], [0.433, 1.247, 5.931], [5.031, 0.62, 5.884], [8.786, 10.09, 6.321], [0.104, 9.64, 11.877], [5.208, 8.153, 10.378], [3.478, 8.243, 14.94], [1.553, 7.498, 8.825], [9.752, 8.802, 6.058], [9.444, 0.815, 5.469], [1.853, 4.984, 5.492], [9.873, 8.119, 14.392], [0.058, 5.036, 10.274], [4.361, 7.452, 13.872], [2.084, 1.95, 12.268], [3.905, 0.116, 12.885], [7.477, 1.723, 11.347], [1.692, 9.878, 11.579], [0.121, 3.906, 9.062], [8.699, 10.322, 7.936], [7.522, 8.454, 9.392], [4.141, 3.285, 10.333], [3.851, 5.791, 10.358], [0.486, 6.511, 9.62], [3.777, 0.707, 10.442], [2.088, 3.343, 7.426], [0.796, 4.514, 11.596], [8.533, 9.812, 9.49], [3.607, 1.963, 9.451], [7.167, 2.784, 10.121], [8.522, 2.562, 12.185], [5.295, 6.881, 6.457], [6.26, 7.271, 16.491], [7.783, 0.549, 23.886], [7.455, 9.299, 22.073], [4.444, 5.972, 19.82], [7.346, 0.36, 18.456], [0.368, 7.533, 20.056], [10.224, 0.554, 23.835], [4.926, 9.305, 21.877], [5.995, 9.347, 18.101], [2.464, 4.118, 18.082], [1.092, 4.048, 22.362], [2.532, 4.047, 23.888], [4.973, 7.553, 23.835], [8.929, 5.799, 23.462], [8.951, 2.863, 17.75], [7.783, 4.048, 23.89], [2.206, 2.298, 22.074], [10.056, 2.477, 19.657], [7.059, 7.433, 18.362], [8.838, 4.096, 19.962], [7.312, 3.973, 18.486], [6.102, 0.5, 20.226], [2.533, 0.548, 23.888], [8.931, 0.758, 19.622], [8.426, 8.832, 18.888], [6.758, 4.384, 16.468], [7.455, 2.3, 22.074], [3.677, 5.798, 23.463], [3.678, 9.297, 23.462], [6.342, 4.05, 22.363], [8.305, 8.527, 14.268], [10.188, 5.652, 19.602], [10.134, 9.427, 19.704], [2.205, 9.299, 22.073], [0.884, 0.61, 20.249], [3.496, 7.641, 20.111], [6.17, 3.832, 20.237], [0.91, 4.092, 20.189], [4.552, 5.909, 14.43], [3.582, 4.096, 19.794], [3.522, 5.904, 17.893], [0.942, 2.309, 18.132], [4.837, 2.258, 19.799], [1.092, 0.549, 22.362], [8.929, 2.299, 23.463], [10.224, 4.054, 23.832], [10.178, 2.306, 21.878], [6.078, 7.565, 20.152], [7.784, 7.548, 23.887], [1.093, 7.549, 22.36], [8.928, 9.298, 23.462], [2.533, 7.547, 23.886], [10.177, 9.308, 21.876], [10.176, 5.808, 21.876], [4.566, 9.295, 19.736], [0.55, 9.918, 17.985], [3.272, 9.496, 18.139], [5.092, 5.497, 16.41], [2.205, 5.797, 22.073], [2.195, 0.657, 18.605], [6.342, 7.549, 22.362], [3.534, 2.19, 18.167], [6.342, 0.548, 22.361], [5.953, 5.645, 18.469], [7.455, 5.798, 22.076], [10.224, 7.554, 23.832], [3.556, 3.969, 16.321], [3.678, 2.298, 23.464], [4.928, 2.304, 21.879], [4.973, 4.053, 23.834], [4.974, 0.55, 23.834], [4.926, 5.807, 21.878], [2.075, 8.974, 16.337], [5.782, 8.153, 13.59], [3.176, 4.242, 12.702], [10.188, 1.147, 16.413], [10.293, 2.971, 15.067], [9.602, 4.799, 16.21], [6.226, 1.274, 12.274], [6.301, 5.122, 10.539], [5.55, 0.518, 14.855], [6.663, 9.214, 15.448], [7.575, 7.743, 12.095], [0.656, 5.155, 17.797], [6.244, 2.142, 18.224], [8.114, 0.19, 16.62], [4.075, 1.868, 16.016], [3.579, 0.58, 20.128], [0.004, 2.518, 12.868], [9.978, 6.583, 14.954], [0.2, 9.208, 15.257]]}, "structure_after_r2SCAN": {"cell_angstrom": [10.5, 10.5, 29.0], "elements": "O Si O Si O O O Si Si Si Si O O O O O O O Si O O O O O O O O Si Si O O O Si Si Si Si O O O O O Si O Si Si O O Si O O O Si Si Si O O Si O O O O O O O O O O Si Si O O Si O O O Hf Hf O O O O Hf Hf O O Hf O O O Hf Hf O Hf O O O O O O Hf Hf Hf O Hf Hf O O O O O O O O O Hf Hf Hf O O O O Hf Hf O O O Hf O O Hf O Hf Hf O Hf O O O O Hf O O O O Y O Sr Y O Y O O O Y Sr O O O Y O Y O O", "tags": "0001110010001000011100110010001011000011000011100001111111001111101111101221112211222212211111211122221112111111111222212222221111212121221222221111111111111111111", "positions_angstrom": [[5.39, 8.342, 5.744], [2.246, 3.444, 5.827], [2.34, 6.485, 7.811], [3.826, 7.395, 10.764], [8.905, 5.111, 10.562], [4.668, 2.414, 13.682], [1.194, 2.421, 5.11], [0.856, 8.887, 6.326], [7.64, 4.281, 9.934], [4.861, 2.137, 6.442], [2.404, 6.354, 6.182], [0.125, 1.775, 7.435], [9.913, 9.227, 10.223], [1.341, 10.381, 5.888], [5.27, 7.155, 8.059], [6.27, 3.005, 6.454], [5.158, 4.375, 8.302], [1.952, 1.94, 9.422], [2.876, 0.517, 11.718], [2.777, 0.686, 15.924], [3.773, 2.955, 5.535], [7.704, 4.504, 8.338], [10.547, 8.126, 12.446], [8.9, 5.741, 17.694], [3.962, 6.274, 5.814], [1.108, 8.76, 7.923], [3.631, 7.417, 12.354], [6.443, 4.4, 7.307], [5.823, 9.786, 6.357], [7.312, 9.922, 5.768], [7.964, 0.338, 10.396], [1.628, 7.661, 5.587], [4.868, 4.646, 9.861], [5.203, 0.976, 13.213], [0.986, 2.712, 8.415], [5.941, 8.342, 8.915], [6.418, 5.698, 6.314], [5.719, 9.681, 7.986], [2.622, 8.004, 9.901], [10.097, 0.322, 12.439], [4.353, 1.982, 7.993], [0.433, 1.247, 5.931], [5.031, 0.62, 5.884], [8.786, 10.09, 6.321], [0.212, 9.578, 11.687], [5.183, 8.202, 10.333], [4.263, 8.137, 14.912], [1.553, 7.498, 8.825], [9.752, 8.802, 6.058], [9.444, 0.815, 5.469], [1.853, 4.984, 5.492], [10.251, 7.985, 14.114], [0.067, 5.039, 10.253], [4.739, 7.343, 13.598], [2.188, 1.877, 12.217], [3.969, -0.019, 12.796], [7.527, 1.66, 11.237], [1.779, 9.867, 11.409], [0.121, 3.906, 9.062], [8.699, 10.322, 7.936], [7.54, 8.407, 9.351], [4.115, 3.282, 10.314], [3.888, 5.813, 10.351], [0.468, 6.508, 9.598], [3.832, 0.679, 10.36], [2.088, 3.343, 7.426], [0.783, 4.498, 11.566], [8.579, 9.737, 9.442], [3.606, 1.969, 9.441], [7.236, 2.728, 10.021], [8.515, 2.506, 12.132], [5.295, 6.881, 6.457], [6.654, 7.025, 16.041], [8.182, 0.415, 23.408], [7.854, 9.165, 21.594], [4.787, 5.886, 19.398], [7.698, 0.214, 17.983], [0.731, 7.392, 19.576], [10.622, 0.42, 23.357], [5.325, 9.171, 21.398], [6.377, 9.177, 17.584], [2.757, 4.002, 17.749], [1.491, 3.915, 21.883], [2.931, 3.914, 23.41], [5.372, 7.419, 23.356], [9.327, 5.665, 22.983], [9.18, 2.631, 17.329], [8.182, 3.915, 23.412], [2.604, 2.165, 21.595], [10.386, 2.313, 19.21], [7.429, 7.279, 17.893], [9.204, 3.957, 19.495], [7.616, 3.814, 18.013], [6.488, 0.352, 19.748], [2.932, 0.414, 23.409], [9.294, 0.583, 19.147], [8.83, 8.645, 18.393], [6.691, 4.031, 16.081], [7.854, 2.166, 21.596], [4.076, 5.664, 22.984], [4.077, 9.163, 22.983], [6.741, 3.916, 21.884], [8.646, 8.192, 14.086], [10.525, 5.515, 19.164], [10.528, 9.281, 19.207], [2.604, 9.165, 21.595], [1.251, 0.481, 19.77], [3.856, 7.555, 19.691], [6.592, 3.622, 19.738], [1.295, 3.972, 19.684], [4.821, 5.764, 14.033], [3.967, 4.007, 19.425], [3.814, 5.783, 17.519], [1.226, 2.18, 17.667], [5.174, 2.122, 19.37], [1.49, 0.415, 21.884], [9.328, 2.165, 22.985], [10.622, 3.92, 23.353], [10.576, 2.172, 21.399], [6.451, 7.451, 19.68], [8.182, 7.415, 23.409], [1.491, 7.415, 21.881], [9.327, 9.165, 22.984], [2.931, 7.413, 23.407], [10.575, 9.174, 21.397], [10.575, 5.674, 21.398], [4.941, 9.175, 19.272], [0.934, 9.822, 17.483], [3.629, 9.373, 17.708], [5.297, 5.418, 16.048], [2.604, 5.663, 21.595], [2.57, 0.559, 18.134], [6.741, 7.415, 21.883], [3.815, 2.179, 17.827], [6.74, 0.414, 21.883], [6.29, 5.52, 18.043], [7.854, 5.664, 21.597], [10.622, 7.42, 23.354], [3.724, 3.905, 15.869], [4.077, 2.164, 22.985], [5.326, 2.171, 21.401], [5.372, 3.919, 23.356], [5.372, 0.416, 23.355], [5.325, 5.674, 21.399], [2.551, 9.056, 15.819], [6.149, 7.948, 13.139], [3.182, 4.087, 13.083], [10.481, 1.007, 15.999], [10.593, 2.9, 14.713], [10.034, 4.742, 15.816], [6.228, 1.11, 11.985], [6.313, 5.05, 10.549], [5.864, 0.364, 14.559], [6.924, 9.016, 15.083], [8.008, 7.34, 11.879], [0.992, 5.062, 17.386], [6.47, 1.907, 17.699], [8.457, 0.041, 16.153], [4.836, 1.953, 15.878], [3.952, 0.451, 19.67], [0.081, 2.463, 12.6], [10.558, 6.454, 14.602], [0.586, 9.161, 14.834]]}, "run_times": ["melt and quench of 2 cells with the learned potential PET-MAD, 64 runs (163 atoms): 2,223 to 6,086 s each on 4 vCPUs (AMD EPYC, Intel Xeon).", "r²SCAN relaxation, 128 runs (163 atoms): 107 to 1,267 s each on 16 vCPUs (AMD EPYC, Intel Xeon).", "HSE06 single point, 4 runs (163 atoms): 440 to 743 s each on 16 vCPUs (AMD EPYC)."]}